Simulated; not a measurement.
{"formula": "C11H16O6", "space_group": "P2_1", "property": "refractive index and optical absorption", "method": {"name": "r²SCAN+rVV10 by independent particles, moved to HSE06's gap, without excitons, local fields, phonons or spin–orbit coupling", "program": "dft", "known_error": "In our tests on three crystals of molecules or rare-gas atoms the refractive index was 6 to 9% too high, partly because their relaxed cells are denser than the measured ones."}, "notes": ["The onsets rest on HSE06's gap, which is too narrow in such crystals, and leave out excitons, which lower a real edge and so take back much of that error, or reverse it. In our two tests, that gap lay 0.3 and 0.4 eV above the measured edge of absorption.", "Coordinates of k are in the reciprocal axes of the conventional cell.", "The remaining notes are on the crystal's structure and ground state.", "In a crystal of molecules, the gap in r²SCAN+rVV10 was typically 35 to 45% narrower than by G₀W₀ in our tests."], "structure": {"cell": {"a": 7.693, "b": 8.361, "c": 9.248, "beta": 96.57}, "sites": [["C", "2a", 0.0682, 0, 0.3217], ["C", "2a", 0.0919, 0.5863, 0.636], ["C", "2a", 0.1505, 0.7145, 0.7484], ["C", "2a", 0.1581, 0.6979, 0.0056], ["C", "2a", 0.216, 0.5976, 0.1356], ["C", "2a", 0.2445, 0.4721, 0.6149], ["C", "2a", 0.2827, 0.0507, 0.8378], ["C", "2a", 0.3018, 0.8118, 0.7027], ["C", "2a", 0.3522, 0.144, 0.9697], ["C", "2a", 0.4152, 0.5586, 0.6139], ["C", "2a", 0.4443, 0.7092, 0.6572], ["H", "2a", 0.0238, 0.5976, 0.425], ["H", "2a", 0.0396, 0.9389, 0.2176], ["H", "2a", 0.0407, 0.7927, 0.7644], ["H", "2a", 0.1132, 0.9107, 0.4032], ["H", "2a", 0.1108, 0.5131, 0.1489], ["H", "2a", 0.1731, 0.0865, 0.3133], ["H", "2a", 0.1238, 0.3045, 0.4933], ["H", "2a", 0.2515, 0.8912, 0.6139], ["H", "2a", 0.2558, 0.3851, 0.7045], ["H", "2a", 0.2423, 0.198, 0.0163], ["H", "2a", 0.2351, 0.6718, 0.2328], ["H", "2a", 0.3329, 0.5289, 0.1214], ["H", "2a", 0.4333, 0.2418, 0.9364], ["H", "2a", 0.4311, 0.0716, 0.0498], ["H", "2a", 0.4297, 0.266, 0.3488], ["H", "2a", 0.5195, 0.4892, 0.5743], ["O", "2a", 0.0494, 0.6738, 0.5039], ["O", "2a", 0.0742, 0.8205, 0.006], ["O", "2a", 0.1622, 0.0943, 0.7507], ["O", "2a", 0.2079, 0.3901, 0.4799], ["O", "2a", 0.2067, 0.6328, 0.8826], ["O", "2a", 0.3704, 0.9128, 0.824]], "relaxed_in": "r²SCAN+rVV10", "starting_structure": "a measured one from the Crystallography Open Database"}, "values": {"refractive_index_at_long_wavelengths": 1.57, "electronic_permittivity": 2.46, "refractive_index_at_589_nm": 1.58, "refractive_index_at_589_nm_by_polarisation": {"at 22° from a": 1.54, "at 28° from c": 1.57, "along b": 1.64}, "birefringence_at_long_wavelengths": 0.086, "birefringence_at_589_nm": 0.095, "abbe_number": 55, "onset_of_direct_absorption_at_1_per_μm_eV": 6.15, "onset_above_band_gap_eV": 0.33, "onset_of_direct_absorption_at_10_per_μm_eV": 6.24, "direct_absorption_at_589_nm_per_μm": 0, "efficiency_of_an_ideal_solar_cell_0.5_μm_thick_by_direct_absorption_percent": 0.0}, "ground_state": {"method": "r²SCAN+rVV10", "program": "dft", "energy_above_hull_meV_per_atom": 193, "magnetic_order": "none"}, "notes_on_the_results": {"notes": ["Every transition is moved up by 1.14 eV, which makes the least direct gap 5.83 eV, as in HSE06. That is also its band gap, to within 0.02 eV.", "The transition across r²SCAN+rVV10's least direct gap, at the zone-boundary point k = (0.5, 0, −0.5), is weak: its Kane energy 2|p|²/m is 0.02 eV, as a mean over polarisations. The first transition at that point whose mean Kane energy is 1 eV or more lies 0.48 eV higher.", "Direct absorption that is under 1 per μm, but can still matter in a thick piece, begins at the least direct gap of 5.83 eV.", "Some polarisation reaches 1 per μm at 6.12 eV, and at 6.62 eV all of them do, a spread of 0.50 eV. The first polarisation lies along b and the last nearly perpendicular to the ab plane, 90° apart.", "Up to 13 eV, the mean ε₂, smoothed by 0.1 eV, has peaks of 1.6 at 6.4 eV, 1.4 at 6.9 eV, 1.4 at 8.1 eV and 1.7 at 9.8 eV.", "The remaining notes are on the crystal's structure and ground state.", "Its volume ends 7% smaller than in the measured structure from which it began. The calculation leaves out thermal and zero-point expansion."]}, "run_times": {"this_property": ["HSE06 single point with band energies (66 atoms, 12 k-points, bands at 6 k-points): 42 s on 16 vCPUs (Intel Xeon).", "r²SCAN+rVV10 single point with independent-particle optics (66 atoms, 36 k-points, 246 bands, k·p interpolation between the k-points): 39 s on 16 vCPUs (AMD EPYC).", "r²SCAN+rVV10 single point with independent-particle optics (66 atoms, 36 k-points, 1 k-point for the optics, 103 empty bands): 61 s on 16 vCPUs (Intel Xeon).", "Together these used 38 vCPU-minutes."]}}